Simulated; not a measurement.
{"formula": "HoCoGe2", "space_group": "Cmcm", "property": "optical response and colour of a metal", "method": {"name": "r²SCAN", "program": "our DFT code", "known_error": "In our tests on 21 metals, its reflectance near 633 nm missed the measured one by 4 percentage points in the median, but by 19 to 28 in copper, TiN and AuAl₂, and in an earlier test by 38 in VN."}, "notes": ["The spectrum is that of independent particles, without local fields or spin–orbit coupling. The free electrons' damping isn't calculated, but taken as 0.1 eV. The transitions between bands are smeared by 0.1 eV, and their lifetimes, which would smooth peaks and dips, are left out.", "A reflectance is a flat surface's at normal incidence, and the colour is that of its mirror reflection in daylight. They and ε are means over polarisations. The film is free-standing and has that mean ε, and the sunlight is AM1.5G. The sphere is far smaller than the wavelength, and a value for a range is a mean over photon energy. The dip is the lowest clear local minimum from 390 to 750 nm, and its place is only rough.", "The 4f electrons of Ho are held in the core, so every transition from or to them is missing.", "The lowest plasmon is taken as the first energy at which ε₁ rises through zero with an ε₂ under 2, or under 5 if that zero is sharp. The strongest peak of energy loss can lie far higher. Over 8 eV ε₁ often grazes zero, so the plasmon can be many eV wide, and another zero could have counted. Its energy hasn't been tested against measurement.", "The remaining notes are on the crystal's structure and ground state.", "A real form can lie above another if it is made at high pressure or temperature. DFT can also misrank two forms, as r²SCAN puts rutile above anatase, and hcp Co above bcc.", "Ho is calculated as trivalent, with its 4f electrons held in the core, so their moment and levels are left out. Its PAW file is pslibrary's, regenerated with an added f projector that was set by agreement with VASP.", "r²SCAN puts the magnetic metals Cr, Fe and Co too low in energy beside many of their compounds, so one that has been made can seem unstable, most of all where that element is among its competing phases."], "caution": "The crystal's structure or ground state is in some doubt; see the notes after the results.", "structure": {"cell": {"a": 4.094, "b": 16.414, "c": 4.108}, "sites": [["Ho", "4c", 0, 0.1102, 0.25], ["Co", "4c", 0, 0.3195, 0.25], ["Ge", "4c", 0, 0.4555, 0.25], ["Ge", "4c", 0, 0.7493, 0.25]], "relaxed_in": "r²SCAN", "starting_structure": "a calculated one from the Materials Project"}, "values": {"unscreened_plasma_energy_of_free_electrons_eV": 4.73, "least_unscreened_plasma_energy_over_polarisations_eV": 2.77, "polarisation_of_plasmon_and_onset": "along c", "lowest_plasmon_eV": 16.84, "interband_onset_eV": null, "reflectance_percent": {"450 nm": 41, "550 nm": 38, "633 nm": 42, "650 nm": 44}, "permittivity_at_633_nm": {"ε1": 2.2, "ε2": 11}, "dip_in_reflectance": {"wavelength_nm": 530, "reflectance_percent": 38}, "interband_ε2": {"0.5 eV": 41, "0.75 eV": 28, "1 eV": 20, "1.25 eV": 16, "1.5 eV": 16, "2 eV": 11, "3 eV": 13, "5 eV": 11}, "colour_CIELAB": {"L*": 69, "a*": 4, "b*": -2, "C*": 5}, "sunlight_absorbed_by_an_opaque_piece_percent": 47, "daylight_through_a_10_nm_film_percent": 37, "width_of_hyperbolic_range_eV": 0.0, "absorption_of_a_small_sphere_in_water_um2_per_um3": {"400 to 700 nm": 15, "700 to 1350 nm": 8.1}, "mean_interband_ε2_from_800_to_2500_nm": 23}, "ground_state": {"method": "r²SCAN", "program": "our DFT code", "energy_above_hull_meV_per_atom": 15, "magnetic_order_without_4f_moments": "none"}, "notes_on_the_results": {"notes": ["The free electrons' plasma energy is 4.73 eV (5.1 along a, 2.8 along b and 5.8 along c). The plasmon is given for light polarised along c, where the crystal conducts best. That polarisation's ε₁ first rises through zero at 2.13 eV, but with an ε₂ of 9.1 that is too damped to count as a plasmon. The lowest zero that is sharp, or has little loss, is the plasmon at 16.84 eV.", "Up to 8 eV, the mean ε₂ of the transitions between bands has a local peak of 14 at 3.4 eV. For light polarised along c, the ε₂ of the transitions between bands is already over 1 at 0.3 eV, the lowest energy that is looked at, so no onset is given. A clear window, in which it stays under 1 just above the plasmon, is looked for only where the plasmon lies under 5 eV.", "At 633 nm, by axis, ε is 1.7 + 8.3i along a, 6.8 + 16i along b and −1.9 + 10i along c. Depending on the polarisation, it reflects 36% along a, 45% along b and 47% along c, a contrast of 11 points.", "The absorption of a small sphere of it in water has no strong, clear peak between 0.5 and 5 eV, but rises to 42 μm² per μm³ by 5 eV. The sphere's plasmon needs ε₁ near −3.5 and a small ε₂.", "From 3.50 eV to 4.89 eV, ε₁ is negative for one polarisation and positive for another, and that is the widest of several such stretches. But to count as hyperbolic it has to be larger in size than ε₂ in both, and no such range is 0.05 eV wide. Within that stretch it comes nearest at 4.16 eV, where ε is 4.0 + 11i along a, −2.1 + 11i along b and 0.63 + 12i along c.", "The remaining notes are on the crystal's structure and ground state.", "Another structure of this formula, one built by analogy with a form of HoIrGe₂, in space group Immm, lies 6 meV per atom below the crystal."]}, "run_times": {"this_property": ["Our DFT code, r²SCAN single point with independent-particle optics (8 atoms, 540 k-points, 62 empty bands): 41 min on 4 vCPUs (AMD EPYC)."]}}